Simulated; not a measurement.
{"title": "Selective deposition: binding and first reactions of MoO₂Br₂ [dibromodioxomolybdenum] on bare Cu(111)", "notation": "A star marks what is bound to the surface.", "series": [{"series": "Selective deposition: MoO₂Br₂ [dibromodioxomolybdenum] on each surface", "what_changes": "the surface"}, {"series": "Selective deposition: each precursor on bare Cu(111)", "what_changes": "the precursor"}], "method": {"slab": "The slab was cut from the bulk crystal, with 4 atomic layers. The lowest 2 are held at the bulk's places. For this record DFT relaxed all but the 32 held atoms of the slab's 64 (Cu₆₄), in a periodic cell of 10.07 by 10.07 Å at 120° (0.88 nm²) that is 25 Å high.", "dft": "Plane-wave PAW DFT, with a cutoff of 540 eV (around which the plane waves fade out), a 4×4 mesh of k-points shifted from Γ by 0.5 and 0.5 of a step, Gaussian smearing of 0.2 eV and a dipole correction. Each gas is one molecule in a box, at the same cutoff. Structures were converged on r²SCAN+rVV10's own forces, to 0.03 eV/Å unless a doubt says otherwise, by our optimiser, in which a learned potential only chooses the next point. Each energy is then a single point with a search for lower electronic states, magnetic ones included. The values in optB88-vdW, rev-vdW-DF2 and RPBE are such single points on r²SCAN+rVV10's structures, and not those methods' own minima or saddles. RPBE has no dispersion term, so can put a state that dispersion binds, as it does a large adsorbed molecule, far too high.", "search_for_poses": "Poses of the whole molecule were proposed by the learned potential PET-MAD-S 1.6.0 and another learned potential, from 208 starts and by brief heating. DFT relaxed 9 of the lowest. The bound state is the lowest that stayed whole, of those and of the reactions' own starts, and a lower one may exist.", "search_for_reactions": "The sorts of reaction were chosen by rule, from the molecule's groups and the face's sites. Each was searched with the potential PET-MAD (PET-MAD-S 1.6, learned from r²SCAN without spin), with D3(BJ) added, from many docked starts at a few sites of each kind and from the lowest poses, by climbing from half-made bonds and by driving them. DFT followed the likeliest paths of the likeliest sorts, going by their tops and by how firmly their products are held. A product is its own path's, where one was joined, and a lower one may lie at another site. A saddle has a negative curvature in DFT, and was followed down on both sides. No barrier was searched for between the gas, the bound state and a path's own start. A lower path, or another reaction altogether, may exist.", "warnings": "The optimiser's points go through the program's interface for dynamics, which can warn of a trajectory's energy whenever the search jumps to an unrelated structure. A real change of electronic state at a given structure shows against its single point, and is then listed as a doubt.", "states": "All of these are r²SCAN+rVV10's, unless a key names another method. An atom's number is its place in the cell, and a bonded neighbour is any atom within about 1.3 times the sum of the covalent radii, which at a saddle can be a mere contact. Energies count from the surface before the step, with any arriving gas far away. An imaginary wavenumber is from DFT's curvature along a direction that the optimiser's model gave, so its size is a lower limit. Where a molecule has no bound empty level, its LUMO is a state of its box. A d band's centre is taken from 10 eV below the Fermi level to 5 eV above. The dipole is the whole cell's, and is positive where its positive end is on top. Lists of vibrations hold the other atoms still, and so can give a smaller imaginary one. Positions are those of the molecule and the atoms that hold it, with the vacuum along +z."}, "known_errors": ["This method's transition states missed our check against measurements: r²SCAN+rVV10 put 18 of 19, mostly of small molecules on silicon and metals, lower against the gas than experiments do, and was off by 0.38 eV on average (76% of their mean size, or 3.7 decades in a rate at 250 °C), and rev-vdW-DF2 by 0.30 eV (59%). A second check judged r²SCAN+rVV10's mean errors by pass marks that we fixed beforehand. Its measurements are mostly of small molecules, and its desorptions mostly of weakly bound ones, near 200 K. The 55 free-energy barriers to desorption from metals were 22% off, mostly too high, which passes, but is no better than guessing one value for all (rev-vdW-DF2 was 30% off, mostly too low, and misses). Without Au and Ag r²SCAN+rVV10's error is 32%, which would miss. The 31 on bare oxides and graphite were 18% off, which passes (rev-vdW-DF2 was 29% off, and misses). The 20 prefactors of desorption were 1.5 decades off, mostly too high, which only just passes, but is no better than guessing one value for all. The 16 free-energy barriers to a first reaction on metals were 26% off, mostly too low, which misses (rev-vdW-DF2 was 26% off, mostly too low, and misses). The 14 free-energy barriers to a layer's decomposition on metals were 51% off, mostly too high, which misses, and is no better than guessing one value for all (rev-vdW-DF2 was 50% off, and misses). The worst was four times too high, in a perfect layer that left its fragments no free site, and 3 more layers gave no value. The 10 chances that a precursor reacts at a collision were 4.2 decades off, too high in 8, which misses, and is no better than guessing one value for all (rev-vdW-DF2 was 4.0 decades off, too high in 8, and misses). About half of those references are our estimates from the dose that saturates a face, whereas the calculation is for its best site. The 12 chances that H₂ or CH₄ reacts at a collision with a metal were 1.6 decades off, too high in 12, which passes (rev-vdW-DF2 was 1.0 decades off, too high in 10, and passes). The 43 full layers' densities were 27% off, which misses. On metals the outcome was right for 42 of 43 molecules that react on heating, and 18 of 27 that leave whole, which misses. Another 5 of its slowest cases hadn't ended. No rate was checked for a precursor of Mo, Ru or Hf, on a native oxide, or for any precursor on a layer.", "In r²SCAN+rVV10, 39 bound states moved by 0.02 eV on average (1% of the binding), and by 0.2 eV at most. The tops of 34 fastest reactions moved by 0.11 eV (11% of the barrier): four were lower by 0.1 to 0.5 eV, and three were higher, the worst by 0.8 and 1.2 eV. Once a slower reaction's top fell by 0.5 eV, which made it the fastest. Both searches share their potentials and their rules for sites, so they can miss the same path.", "Outside the rates, energies are electronic ones, extrapolated to no smearing, with no zero-point, thermal or entropy terms and no spin–orbit coupling. They hold for this slab and coverage, and the slab's size wasn't varied for this case.", "The face is one ideal slab, without steps, defects or impurities other than any that its description names, and it carries one such molecule in each cell.", "These are calculated steps on ideal slabs, and no forecast of whether or where a film grows, even where the methods agree. A rule that we built on such steps called 22 of 50 published cases of selective deposition rightly (44%), where always saying “no selectivity” gets 25."], "binding": {"value": {"quantity": "adsorption energy, which is negative where it binds. With its sign turned it's the barrier to desorption, if none lies in the way of adsorption", "eV": {"r²SCAN+rVV10": -1.71, "optB88-vdW": -1.15, "rev-vdW-DF2": -1.1, "RPBE": 0.29}, "agreement": "The slab's 3 methods with dispersion agree on the sign, and span 0.61 eV, or 36% of r²SCAN+rVV10's value. RPBE, without dispersion, has the opposite sign to r²SCAN+rVV10."}, "relaxed_poses_above_the_lowest_in_r²SCAN+rVV10_eV": "0.00 (it reacted), 0.01 (it reacted), 0.12 (it reacted), 0.13 (it reacted), 0.16 (it reacted), 0.16 (it reacted), 0.45, 0.46, 0.48. These are the relaxations' own energies, before any search for a lower magnetic state.", "held_by": "3 bonds between its Mo and the face's Cu, 2 bonds between its O and the face's Cu and 3 bonds between its Br and the face's Cu", "shortest_distances_Å": {"its Mo to the face's Cu": 2.64, "its O to the face's Cu": 2.05, "its Br to the face's Cu": 2.6}, "its_most_stretched_bond": "Mo–Br, by 15%", "states": {"the surface alone": {"bonded_neighbours_Å": {"Cu57": "9 Cu at 2.50 to 2.52", "Cu61": "9 Cu at 2.50 to 2.52"}, "bader_charges_e": {"Cu57": -0.03, "Cu61": -0.03}, "work_function_eV": 4.93, "d_band_centres_from_the_fermi_level_eV": {"Cu57": -2.64, "Cu61": -2.64}, "dipole_e_Å": 0.0}, "the free molecule": {"bonded_neighbours_Å": {"Mo65": "O67 1.68, O66 1.68, Br68 2.39, Br69 2.39", "O67": "Mo65 1.68"}, "bader_charges_e": {"Mo65": 2.33, "O67": -0.75}, "homo_lumo_gap_eV": {"r²SCAN+rVV10": 3.8}}, "the bound molecule": {"bonded_neighbours_Å": {"Cu57": "O67 2.05, 9 Cu at 2.50 to 2.61, Mo65 2.82", "Cu61": "9 Cu at 2.46 to 2.55, Mo65 2.64, Br68 2.73", "Mo65": "O67 1.73, O66 1.73, Br69 2.44, Br68 2.76, Cu61 2.64, Cu62 2.82, Cu57 2.82", "O67": "Mo65 1.73, Cu57 2.05"}, "bader_charges_e": {"Cu57": 0.17, "Cu61": -0.07, "Mo65": 1.98, "O67": -0.89, "sum over the atoms from the gas": -0.71}, "work_function_eV": 5.35, "dipole_e_Å": -0.2}}, "vibrations": {"method": "r²SCAN+rVV10, harmonic, with imaginary wavenumbers written as negative", "moving_atoms": "Br2MoO2", "zero_point_energy_less_the_reactants_eV": -0.01, "wavenumbers_per_cm": [876, 830, 324, 293, 270, 269, 139, 126, 114, 90, 73, 72, 37, 34, 19]}, "positions_Å": "Cu49 0.02 5.83 12.17; Cu57 -5.08 5.78 12.23; Cu61 -2.54 5.82 12.13; Cu62 -3.77 8.05 12.23; Cu64 -1.27 3.61 12.17; Mo65 -3.54 6.41 14.51; O66 -3.69 8.12 14.27; O67 -5.09 5.68 14.27; Br68 -1.16 5.03 14.35; Br69 -3.04 6.13 16.88"}, "reactions": [{"sort": "a reaction in which its Mo–Br bond parts", "equation": "MoO₂Br₂ → MoO₂Br* + Br*", "outcome": "DFT's search first gave no path. All the structures that it had calculated, on any proposed path, were then linked to their near neighbours. The top that is given is the highest structure on the lowest such chain from the whole molecule to a product of this sort, perhaps at another site. That product lies at about -2.0 eV in r²SCAN+rVV10, but the products that are given are the first search's. Any doubts or notes on a saddle or a path are the first search's.", "doubts": ["Its top is the highest structure on the lowest way through all that DFT's search calculated, and may be no true saddle."], "values": [{"quantity": "barrier, from the bound molecule to the approximate top", "eV": {"r²SCAN+rVV10": 0.09, "optB88-vdW": 0.11, "rev-vdW-DF2": 0.11, "RPBE": 0.11}, "agreement": "The slab's 3 methods with dispersion span 0.02 eV, about a value near zero."}, {"quantity": "energy of the approximate top, from the reactants apart", "eV": {"r²SCAN+rVV10": -1.61, "optB88-vdW": -1.04, "rev-vdW-DF2": -0.99, "RPBE": 0.39}, "agreement": "The slab's 3 methods with dispersion agree on the sign, and span 0.62 eV, or 39% of r²SCAN+rVV10's value. RPBE, without dispersion, has the opposite sign to r²SCAN+rVV10."}, {"quantity": "reaction energy with all the products on the surface, from the reactants apart", "eV": {"r²SCAN+rVV10": -2.15, "optB88-vdW": -1.54, "rev-vdW-DF2": -1.5, "RPBE": -0.02}, "agreement": "The slab's 3 methods with dispersion agree on the sign, and span 0.65 eV, or 30% of r²SCAN+rVV10's value."}], "states": [{"state": "the approximate top", "lengths_Å": {"Mo65–Br68": 3.31, "Br68–Cu49": 2.47}, "bonded_neighbours_Å": {"Cu49": "Br68 2.47, 9 Cu at 2.49 to 2.61", "Mo65": "O67 1.73, O66 1.73, Br69 2.42, Cu61 2.57, Cu62 2.80, Cu57 2.80", "Br68": "Cu64 2.47, Cu49 2.47"}, "bader_charges_e": {"Cu49": 0.1, "Mo65": 1.93, "Br68": -0.46}, "work_function_eV": 5.22, "dipole_e_Å": -0.13}, {"state": "the surface after the step", "is": "a minimum", "energy_eV": -2.15, "lengths_Å": {"Mo65–Br68": 4.49, "Br68–Cu59": 2.48, "Mo65–Cu57": 3.04}, "bonded_neighbours_Å": {"Cu57": "9 Cu at 2.45 to 2.61, Mo65 3.04", "Cu59": "Br68 2.48, 9 Cu at 2.48 to 2.61", "Mo65": "O67 1.69, O66 1.75, Cu56 2.42, Cu53 2.78, Cu57 3.04, Br69 2.48", "Br68": "Cu54 2.46, Cu59 2.48, Cu55 2.51"}, "bader_charges_e": {"Cu57": 0.0, "Cu59": 0.11, "Mo65": 1.92, "Br68": -0.42, "sum over the atoms from the gas": -0.71}, "work_function_eV": 5.23, "dipole_e_Å": -0.13, "other_bonds_since_the_reactants": "Cu53–Mo65, Cu53–O66, Cu54–Br68, Cu55–Br68, Cu56–Mo65 and Cu60–Br69 formed"}], "vibrations_at_its_top": {"method": "r²SCAN+rVV10, harmonic, with imaginary wavenumbers written as negative", "moving_atoms": "Br2MoO2", "zero_point_energy_less_the_reactants_eV": -0.01, "wavenumbers_per_cm": [884, 832, 334, 297, 270, 269, 149, 116, 113, 77, 71, 65, 42, 15, -65]}, "positions_Å": {"the approximate top": "Cu49 0.03 5.85 12.16; Cu57 -5.07 5.78 12.23; Cu61 -2.52 5.82 12.15; Cu62 -3.76 8.04 12.23; Cu64 -1.28 3.59 12.16; Mo65 -3.49 6.38 14.46; O66 -3.69 8.08 14.28; O67 -5.05 5.67 14.28; Br68 -0.63 4.72 14.26; Br69 -2.75 5.97 16.74", "the surface after the step": "Cu49 -0.03 5.80 12.13; Cu53 2.52 5.81 12.29; Cu54 1.24 7.96 12.17; Cu55 4.98 1.47 12.20; Cu56 3.75 3.59 12.00; Cu57 5.05 5.84 12.08; Cu59 2.56 10.21 12.19; Cu60 6.26 3.69 12.24; Mo65 3.68 4.30 14.31; O66 2.81 5.82 14.30; O67 2.94 3.09 15.22; Br68 1.29 9.40 14.16; Br69 6.09 4.58 14.82"}}, {"sort": "scission of its Mo–Br bond", "equation": "MoO₂Br₂ → MoO₂Br* + Br*", "reacting_bonds": {"where_the_path's_search_began": "with only the ligand brought to a Cu atom bonded to nine Cu", "bonds_to_break": ["Mo65–Br68"], "pairs_that_the_search_drew_together": ["Br68–Cu49"]}, "outcome": "One saddle was found on the path. The product has a lower form, which a learned potential found and DFT relaxed, and the way to it wasn't calculated. The reaction energy is that form's.", "values": [{"quantity": "barrier, from the bound molecule to the highest saddle", "eV": {"r²SCAN+rVV10": 0.09, "optB88-vdW": 0.11, "rev-vdW-DF2": 0.11, "RPBE": 0.11}, "agreement": "The slab's 3 methods with dispersion span 0.02 eV, about a value near zero."}, {"quantity": "energy of the highest saddle, from the reactants apart", "eV": {"r²SCAN+rVV10": -1.61, "optB88-vdW": -1.04, "rev-vdW-DF2": -0.99, "RPBE": 0.39}, "agreement": "The slab's 3 methods with dispersion agree on the sign, and span 0.62 eV, or 39% of r²SCAN+rVV10's value. RPBE, without dispersion, has the opposite sign to r²SCAN+rVV10."}, {"quantity": "reaction energy with all the products on the surface, from the reactants apart", "eV": {"r²SCAN+rVV10": -2.12, "optB88-vdW": -1.54, "rev-vdW-DF2": -1.5, "RPBE": -0.06}, "agreement": "The slab's 3 methods with dispersion agree on the sign, and span 0.62 eV, or 29% of r²SCAN+rVV10's value. RPBE, without dispersion, has the same sign as r²SCAN+rVV10."}], "notes": ["In the potential, 16 of the 19 paths that were found reached the product with no saddle."], "states": [{"state": "the saddle", "is": "a saddle", "energy_eV": -1.61, "lengths_Å": {"Mo65–Br68": 3.31, "Br68–Cu49": 2.47}, "imaginary_wavenumber_per_cm": 69, "bonded_neighbours_Å": {"Cu49": "Br68 2.47, 9 Cu at 2.49 to 2.61", "Mo65": "O67 1.73, O66 1.73, Br69 2.42, Cu61 2.57, Cu62 2.80, Cu57 2.80", "Br68": "Cu64 2.47, Cu49 2.47"}, "bader_charges_e": {"Cu49": 0.1, "Mo65": 1.93, "Br68": -0.46, "sum over the atoms from the gas": -0.73}, "work_function_eV": 5.22, "dipole_e_Å": -0.13, "other_bonds_since_the_reactants": "Cu57–Mo65, Cu57–O67, Cu61–Mo65, Cu62–Mo65, Cu62–O66 and Cu64–Br68 formed"}, {"state": "the settled product", "bonded_neighbours_Å": {"Cu49": "9 Cu at 2.49 to 2.59, Br68 2.51", "Mo65": "O67 1.69, O66 1.75, Cu57 2.43, Cu58 2.77, Cu62 3.07, Br69 2.47", "Br68": "Cu52 2.46, Cu64 2.50, Cu49 2.51"}, "bader_charges_e": {"Cu49": 0.1, "Mo65": 1.92, "Br68": -0.42}, "work_function_eV": 5.27, "dipole_e_Å": -0.14}]}], "other_sorts_that_were_searched": [{"sort": "scission of its Mo–O bond", "equation": "MoO₂Br₂ → MoOBr₂* + O*", "outcome": "The potential ranked it behind those above, so DFT didn't follow it."}], "rates": {"about": "Rates are by transition-state theory, from each named method's energies on r²SCAN+rVV10's structures, with a value for each temperature. The spread is the range of the methods' logarithms. rev-vdW-DF2 and optB88-vdW are close kin, so their agreement shows little. Gases are ideal, with their translation, rigid rotation, symmetry number and spin. Calculated vibrations are r²SCAN+rVV10's harmonic ones, of the whole molecule and of the surface's light atoms that it engages. A small imaginary one counts as real, and any under 50 cm⁻¹ is raised to that. Estimated vibrations come from a rule of ours, which turns a gas's rigid motions into soft vibrations and is fitted to calculated ones, so their prefactors are only typical ones. On 919 calculated states, most of them outside that fit, it misses the free energy's thermal part by 12% on average (about 13-fold in a rate at 280 °C), and by far more with bulky ligands, so it's shifted to match a like calculated state where there is one. Every site is taken to cover 0.2 nm², to match the calculated one, to ignore its neighbours and to trap each molecule that strikes it while it's empty. Desorption follows from that by detailed balance. “At once” marks a constant over kT/h, about 10¹³ s⁻¹, where this theory fails and no spread is given. A reaction's rate is how fast an unreacted site is converted for good, if that were its only reaction. A product can fall back until its by-product leaves, or until a further step uses it up, which is assumed to take a second. Only the time that a site spends unreacted is counted, so a rate can exceed that step's. The rate includes the wait for a molecule, so it can't exceed the collisions, and methods that all reach that limit may still differ on the barrier. Tunnelling, other conformers and a weakly bound molecule's free gliding are left out, so the spread isn't the whole error. These are single steps on an ideal face, and not rates of growth.", "celsius": [150, 250, 350, 450], "gas_pressure_Pa": 10, "log10_collisions_with_a_site_per_second": [4.2, 4.1, 4.1, 4.1], "the_whole_molecule": {"vibrations": "calculated", "entropy_of_adsorption_J_per_mol_K_at_250_C_and_1_bar": -178, "desorption": {"log10_prefactor_per_second_at_250_C": 17.2, "arrhenius_activation_energy_eV_at_250_C": {"r²SCAN+rVV10": 1.61, "rev-vdW-DF2": 1.01, "optB88-vdW": 1.05}, "log10_rate_constant_per_second": {"r²SCAN+rVV10": [-2.0, 1.7, 4.2, 5.9], "rev-vdW-DF2": [5.2, 7.5, 9.0, 10.1], "optB88-vdW": [4.7, 7.1, 8.7, 9.8], "spread": [7.2, 5.8, 4.8, 4.2]}}, "log10_share_of_sites_taken_if_it_did_not_react": {"r²SCAN+rVV10": [0.0, 0.0, -0.3, -1.9], "rev-vdW-DF2": [-1.0, -3.4, -5.0, -6.1], "optB88-vdW": [-0.6, -3.0, -4.6, -5.8], "spread": [1.0, 3.4, 4.7, 4.2]}}, "reactions": [{"equation": "MoO₂Br₂ → MoO₂Br* + Br*", "note": "An approximate top stands in for its transition state, so its rate is rough. By r²SCAN+rVV10 at 350 °C its product mostly falls back, so its rate rests on the assumed further step, and would be higher if that is quicker, as when its parts move apart on the metal or one of them desorbs.", "vibrations": "calculated", "over_its_transition_state_from_the_bound_molecule": {"log10_prefactor_per_second_at_250_C": 12.3, "arrhenius_activation_energy_eV_at_250_C": {"r²SCAN+rVV10": 0.09, "rev-vdW-DF2": 0.11, "optB88-vdW": 0.11}, "log10_rate_constant_per_second": {"r²SCAN+rVV10": [11.2, 11.4, 11.5, 11.6], "rev-vdW-DF2": [11.0, 11.2, 11.4, 11.5], "optB88-vdW": [11.0, 11.2, 11.4, 11.5], "spread": [0.2, 0.2, 0.1, 0.1]}}, "log10_reverse_rate_constant_per_second": {"r²SCAN+rVV10": [5.6, 6.8, 7.6, 8.2], "rev-vdW-DF2": [5.9, 7.0, 7.8, 8.4], "optB88-vdW": [5.9, 7.1, 7.8, 8.4], "spread": [0.3, 0.3, 0.2, 0.2]}, "log10_rate_of_first_reaching_its_product_per_site_per_second": {"r²SCAN+rVV10": [4.2, 4.1, 4.1, 4.1], "rev-vdW-DF2": [4.2, 4.1, 4.1, 4.0], "optB88-vdW": [4.2, 4.1, 4.1, 4.1], "spread": [0.0, 0.0, 0.0, 0.1]}, "log10_rate_per_site_per_second_if_it_were_the_only_reaction": {"r²SCAN+rVV10": [4.2, 4.0, 3.5, 1.5], "rev-vdW-DF2": [3.8, 0.8, -1.4, -2.9], "optB88-vdW": [4.0, 1.2, -1.1, -2.7], "spread": [0.4, 3.2, 4.9, 4.4]}}, {"equation": "MoO₂Br₂ → MoO₂Br* + Br*", "note": "By r²SCAN+rVV10 at 350 °C its product mostly falls back, so its rate rests on the assumed further step, and would be higher if that is quicker, as when its parts move apart on the metal or one of them desorbs.", "vibrations": "calculated and estimated", "over_its_transition_state_from_the_bound_molecule": {"log10_prefactor_per_second_at_250_C": 12.3, "log10_rate_constant_per_second": {"r²SCAN+rVV10": [11.2, 11.4, 11.5, 11.6], "rev-vdW-DF2": [11.0, 11.2, 11.4, 11.5], "optB88-vdW": [11.0, 11.2, 11.4, 11.5], "spread": [0.2, 0.2, 0.1, 0.1]}}, "log10_rate_per_site_per_second_if_it_were_the_only_reaction": {"r²SCAN+rVV10": [4.1, 3.9, 3.3, 1.4], "rev-vdW-DF2": [3.8, 0.8, -1.4, -3.0], "optB88-vdW": [4.0, 1.2, -1.1, -2.7], "spread": [0.3, 3.1, 4.7, 4.4]}}]}, "run_times": ["placing of the adsorbate's starts, by geometry alone: 2 s on 4 vCPUs (Intel Xeon).", "relaxations with a learned potential, and not DFT, 2 runs (69 atoms): 3 to 21 s each on one shared H100.", "anneals by molecular dynamics, and relaxations with a learned potential, and not DFT, 3 runs (69 atoms): 32 to 74 s each on one shared H100.", "search for poses with the learned potential PET-MAD-S 1.6.0 and D3 (69 atoms): 829 s on 16 vCPUs (Intel Xeon).", "r²SCAN+rVV10 relaxation, with the learned potential PET-MAD choosing the steps, 12 runs (64 to 69 atoms): 77 to 1,052 s each on 16 vCPUs (AMD EPYC, Intel Xeon).", "r²SCAN+rVV10 single point, with a search for lower electronic states, 5 runs (64 to 69 atoms): 531 to 1,993 s each on 16 vCPUs (AMD EPYC, Intel Xeon).", "r²SCAN+rVV10 relaxation of a molecule in the DFT code, with the learned potential PET-MAD choosing the steps (5 atoms): 19 s on 8 vCPUs (AMD EPYC).", "r²SCAN+rVV10 single point of a molecule in the DFT code, with a search for lower electronic states (5 atoms): 58 s on 8 vCPUs (Intel Xeon).", "search for the step's paths with the learned potential PET-MAD and D3(BJ), 2 runs (69 atoms): 1,088 to 2,065 s each on 32 vCPUs (AMD EPYC, Intel Xeon).", "r²SCAN+rVV10 search for saddles and their ends in the DFT code, with the learned potential PET-MAD choosing the steps, 2 runs (69 atoms): 8,331 to 9,430 s each on 32 vCPUs (AMD EPYC).", "a run of the DFT code that needed more memory, 3 runs (69 atoms): 891 to 3,412 s each on 16 vCPUs (AMD EPYC, Intel Xeon).", "r²SCAN+rVV10 single point, with a search for lower electronic states, 3 runs (69 atoms): 420 to 1,417 s each on 32 vCPUs (AMD EPYC, Intel Xeon).", "rev-vdW-DF2 single point, with a search for lower electronic states, 4 runs (64 to 69 atoms): 202 to 718 s each on 16 vCPUs (AMD EPYC, Intel Xeon).", "optB88-vdW single point, with a search for lower electronic states, 4 runs (64 to 69 atoms): 211 to 780 s each on 16 vCPUs (AMD EPYC, Intel Xeon).", "RPBE single point, with a search for lower electronic states, 4 runs (64 to 69 atoms): 207 to 1,648 s each on 16 vCPUs (AMD EPYC, Intel Xeon).", "rev-vdW-DF2 single point of a molecule in the DFT code, with a search for lower electronic states (5 atoms): 26 s on 8 vCPUs (AMD EPYC).", "optB88-vdW single point of a molecule in the DFT code, with a search for lower electronic states (5 atoms): 45 s on 8 vCPUs (Intel Xeon).", "RPBE single point of a molecule in the DFT code, with a search for lower electronic states (5 atoms): 24 s on 8 vCPUs (AMD EPYC).", "rev-vdW-DF2 single points on 3 structures in the DFT code, with a search for lower electronic states (69 atoms): 3,601 s on 16 vCPUs (Intel Xeon).", "optB88-vdW single points on 3 structures in the DFT code, with a search for lower electronic states (69 atoms): 1,074 s on 16 vCPUs (AMD EPYC).", "RPBE single points on 3 structures in the DFT code, with a search for lower electronic states (69 atoms): 1,272 s on 16 vCPUs (AMD EPYC).", "r²SCAN+rVV10 search near a path's top in the DFT code, with the learned potential PET-MAD choosing the steps (69 atoms): 6,201 s on 16 vCPUs (Intel Xeon).", "rev-vdW-DF2 single point, with a search for lower electronic states (69 atoms): 213 s on 32 vCPUs (AMD EPYC).", "optB88-vdW single point, with a search for lower electronic states (69 atoms): 175 s on 32 vCPUs (AMD EPYC).", "RPBE single point, with a search for lower electronic states (69 atoms): 185 s on 32 vCPUs (AMD EPYC).", "r²SCAN+rVV10 force constants by finite differences in the DFT code, 4 runs (69 atoms): 1,735 to 4,062 s each on 16 vCPUs (AMD EPYC, Intel Xeon).", "r²SCAN+rVV10 force constants by finite differences in the DFT code (5 atoms): 104 s on 8 vCPUs (AMD EPYC)."]}